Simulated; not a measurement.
{"formula": "BiSF", "space_group": "Pnma", "property": "spin–orbit splittings at the band edges", "method": {"name": "r²SCAN with spin–orbit coupling", "program": "dft", "known_error": "In our tests on 11 semiconductors with no atom heavier than tellurium, r²SCAN's split-off energies were typically 5% under the measured ones (in Carrier and Wei, arXiv:cond-mat/0403409), while its gaps are usually too narrow, and its spin splittings have had only one test against measurement (Sakano et al., arXiv:1205.3005)."}, "notes": ["The bands, and so the gap, were made self-consistent with spin–orbit coupling, with no atom moved.", "The crystal has an inversion, which with time reversal keeps every level twofold, so no band's spins are split.", "Coordinates of k are in the reciprocal axes of the conventional cell.", "The remaining notes are on the crystal's structure and ground state.", "Without spin–orbit coupling, the gap in r²SCAN+rVV10 of a compound of Pb, Bi or Po can be far wider than the real one, as it is in PbTe and Bi₂Te₃.", "With spin–orbit coupling a gap in r²SCAN+rVV10 is usually too narrow, so it needn't be nearer the real one than the gap without."], "structure": {"cell": {"a": 6.697, "b": 3.915, "c": 8.539}, "sites": [["Bi", "4c", 0.244, 0.25, 0.0888], ["S", "4c", 0.0314, 0.25, 0.8259], ["F", "4c", 0.1333, 0.25, 0.4541]], "relaxed_in": "r²SCAN+rVV10", "starting_structure": "a calculated one from the Alexandria database"}, "values": {"r²SCAN_gap_without_the_coupling_eV": 2.26, "r²SCAN_gap_with_the_coupling_eV": 1.76, "valence_top_at": "near k = (0.33, 0.25, 0)", "conduction_bottom_at": "near k = (0.31, 0, 0)", "valence_spin_splitting_meV": 0, "valence_spin_splitting_coefficient_α_eV_Å": 0, "conduction_spin_splitting_meV": 0, "conduction_spin_splitting_coefficient_α_eV_Å": 0}, "ground_state": {"method": "r²SCAN+rVV10", "program": "dft", "energy_above_hull_meV_per_atom": 3, "magnetic_order": "none"}, "notes_on_the_results": {"notes": ["Without the coupling, neither edge is a threefold level that lies clear of the other bands, so no split-off energy is given."]}, "run_times": {"this_property": ["r²SCAN single point, 2 runs (12 atoms): 11 s (54 k-points) and 13 s (168 k-points) on 4 vCPUs (AMD EPYC).", "r²SCAN single point with band energies (12 atoms, 54 k-points, bands at 86 k-points): 9 s on 16 vCPUs (AMD EPYC).", "r²SCAN single point with band energies, 2 runs (12 atoms, 54 k-points): 7 s (bands at 10 k-points) and 16 s (bands at 44 k-points) on 4 vCPUs (AMD EPYC).", "r²SCAN+SOC single point with band energies (12 atoms, 54 k-points, with a search for the band edges over many further k-points): 15 s on 16 vCPUs (AMD EPYC).", "Together these used 9.5 vCPU-minutes."]}}